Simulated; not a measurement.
{"formula": "CaGaF5", "space_group": "C2/c", "property": "electric field gradients and quadrupole couplings", "method": {"name": "r²SCAN", "program": "dft", "known_error": "In our tests on 74 crystals, 83 quadrupole couplings of various elements lay typically 10% from the measured ones, and within 25% four times in five, though small ones can be far off."}, "notes": ["The gradients are for atoms at rest. Vzz is the tensor's principal value of largest size. A coupling is the size of eQVzz/h, for the isotope's tabulated quadrupole moment Q (Stone, IAEA, INDC(NDS)-0833, 2021). A site's number counts its element's sites in the structure's order.", "The remaining notes are on the crystal's structure and ground state.", "The gap of a halide in r²SCAN is typically 25 to 35% too narrow, by our tests."], "caution": "Some of these results are doubtful; see the notes after them.", "structure": {"cell": {"a": 8.915, "b": 6.408, "c": 7.56, "beta": 115.21}, "sites": [["Ca", "4e", 0, 0.4552, 0.25], ["Ga", "4a", 0, 0, 0], ["F", "4e", 0, 0.0739, 0.25], ["F", "8f", 0.0127, 0.2924, 0.9714], ["F", "8f", 0.2271, 0.0206, 0.6173]], "relaxed_in": "r²SCAN", "starting_structure": "a calculated one, made by putting other elements into a structure from the Materials Project or the Crystallography Open Database and relaxing it with the learned potential PET-OMat"}, "values": {"sites": {"Ca": {"Vzz_1e21_V_per_m2": -2.12, "asymmetry": 0.57, "isotope": "43Ca", "quadrupole_coupling_size_MHz": 2.09, "highest_NQR_line_MHz": 0.433}, "Ga": {"Vzz_1e21_V_per_m2": 7.04, "asymmetry": 0.87, "Vzz_axis": "along c", "isotope": "69Ga", "quadrupole_coupling_size_MHz": 29.1, "highest_NQR_line_MHz": 16.3}, "F1": {"Vzz_1e21_V_per_m2": 11.1, "asymmetry": 0.54}, "F2": {"Vzz_1e21_V_per_m2": 8.42, "asymmetry": 0.57}, "F3": {"Vzz_1e21_V_per_m2": 11.1, "asymmetry": 0.05}}}, "ground_state": {"method": "r²SCAN", "program": "dft", "energy_above_hull_meV_per_atom": 0, "magnetic_order": "none"}, "notes_on_the_results": {"notes": ["By Löwdin's projections, Ga's p orbital along the axis of Vzz holds 0.35 electrons, and the two across it 0.37 each on average. These counts move charge from anions to cations, so they compare only between sites with like neighbours, and to about 0.03 electron. In our tests an imbalance of under 0.2 electron followed the gradient poorly.", "Where the asymmetry is near 1, Vzz's sign and axis say little."]}, "run_times": {"this_property": ["r²SCAN single point with electric field gradients (14 atoms, 245 k-points): 6 s on 16 vCPUs (AMD EPYC).", "r²SCAN single point (14 atoms, 245 k-points): 7 s on 16 vCPUs (AMD EPYC).", "Together these used 3.5 vCPU-minutes."]}}